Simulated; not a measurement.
{"formula": "LiMnVF6", "space_group": "P321", "property": "orbital make-up of the electronic states", "method": {"name": "r²SCAN+U (U = 1.7 eV on Mn and 1 eV on V), with Löwdin's projections of the states", "program": "our DFT code", "known_error": "In our tests on eleven compounds of Cr to Ni, VASP's U, which acts on other orbitals than our DFT code's, gave the d states 1 to 9 points more of the valence edge, in one made the lowest empty state another band's, and moved the d states' centre up by up to 0.4 eV and the anion's p down by up to 0.6 in the five where those were compared, while another choice of orbitals often changes a share by 10 to 60% of itself."}, "notes": ["Our DFT code projects the states on free atoms' orbitals, made orthogonal by Löwdin's method, and our own script averages over energy, so counts and shares are approximate.", "A shell's centre is the mean energy of the middle 80% of its filled states, over all its element's atoms, and its marks are the means around their 10% and 90% points. Its count includes its share of the bonds, so a formally empty shell has one too.", "What a shell has below the lowest energy that is counted, as in the 2s bands of N, O and F, is left out, so its count can be short.", "Energies are from the valence-band top, and states are counted down to −12 eV. A shell may have gaps between its marks, so its centre is a mean and needn't be a level. Weight in a distant band can pull a mark far out, and the centre too.", "The U lowers the filled states of the shell that it acts on and raises the empty ones, so these figures depend on its size.", "The shares of the highest filled and the lowest empty state are means over any states that are degenerate with them. Those within 0.3 eV can differ, since a flatter band nearby can outweigh that state.", "The rest of the states lies in shells that aren't named, such as most elements' outer s, or in no orbital, as between the atoms. Most metals' empty p shells aren't projected on, so their neighbours' counts and shares take in part of that weight.", "The remaining notes are on the crystal's structure and ground state.", "In our tests on five chlorides and bromides, the gap in r²SCAN with a U was up to 1.5 eV too narrow. We have tested no fluoride, whose gap may be several eV too narrow.", "r²SCAN+U can choose the wrong magnetic order, or give one to a crystal that really has none."], "caution": "The crystal's structure or ground state is in some doubt; see the notes after the results.", "values": {"filled_shells": {"Mn 3d": {"electrons_per_atom": 5.1, "centre_eV": -2.04, "lower_mark_eV": -5.5, "upper_mark_eV": -0.6}, "V 3d": {"electrons_per_atom": 2.9, "centre_eV": -2.24, "lower_mark_eV": -6.1, "upper_mark_eV": 0.0}, "F 2p": {"electrons_per_atom": 5.7, "centre_eV": -4.78, "lower_mark_eV": -6.2, "upper_mark_eV": -3.5}}, "shares_within_0.3_eV_of_the_valence_band_top_percent": {"V 3d": 82, "F 2p": 16, "the rest": 2}, "shares_within_0.3_eV_of_the_conduction_band_bottom_percent": {"V 3d": 88, "F 2p": 10, "the rest": 1}, "shares_of_the_highest_filled_state_percent": {"V 3d": 80, "F 2p": 19, "the rest": 1}, "shares_of_the_lowest_empty_state_percent": {"V 3d": 88, "F 2p": 10, "Mn 3d": 1, "the rest": 2}, "other_spins_edge_below_the_valence_band_top_eV": 0.42, "other_spins_edge_above_the_conduction_band_bottom_eV": 1.27, "top_and_bottom_have_opposite_spins": false}, "structure": {"cell": {"a": 8.702, "c": 4.65}, "sites": [["Li", "1a", 0, 0, 0], ["Li", "2d", "1/3", "2/3", 0.5066], ["Mn", "3e", 0.6457, 0, 0], ["V", "3f", 0.314, 0, 0.5], ["F", "6g", 0.1094, 0.5314, 0.2735], ["F", "6g", 0.107, 0.2206, 0.2421], ["F", "6g", 0.2184, 0.7787, 0.7255]], "relaxed_in": "r²SCAN+U (U = 1.7 eV on Mn and 1 eV on V)", "starting_structure": "a measured one from the Crystallography Open Database"}, "ground_state": {"method": "r²SCAN+U", "program": "our DFT code", "energy_above_hull_meV_per_atom": 0, "magnetic_order": "ferrimagnetic", "kind_of_order_is_decided_in_this_method": false}, "notes_on_the_results": {"notes": ["The remaining notes are on the crystal's structure and ground state.", "The magnetic order is undecided, since the lowest states are too close to rank with confidence.", "The electrons with a U may settle in several states, and this is the lowest that a search found in this cell."]}, "run_times": {"this_property": ["Our DFT code, r²SCAN+U single point with density of states (27 atoms, 96 k-points, 768-point k-mesh for the density of states, spin-polarised): 2.1 min on 16 vCPUs (AMD EPYC)."]}}